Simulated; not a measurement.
{"formula": "LiSr2CoN2", "space_group": "P4_2/mnm", "property": "magnetic ordering temperature, exchange couplings and magnons", "method": {"name": "r²SCAN fit to collinear orders' energies, with a classical Monte Carlo", "program": "The DFT code and UppASD 6.0.2", "known_error": "On insulators in our tests, it came within a quarter of the measured ordering temperature for 8 of 17, and was mostly too high."}, "notes": ["The couplings are from the energies of collinear orders, with the relaxed crystal held. 14 runs were made, in cells of up to 24 atoms. The k-meshes have 48 to 96 points.", "The Curie–Weiss temperature is much rougher than an ordering temperature, and can have the wrong sign where couplings compete.", "A coupling's neighbours are the number of such pairs that an atom of its first site has, on average.", "With the same couplings, quantum spins S would have mean-field and Curie–Weiss temperatures (S + 1)/S times as large as these classical ones.", "The remaining notes are on the crystal's structure and ground state.", "r²SCAN can choose the wrong magnetic order, or give one to a crystal that really has none."], "caution": "Some of these results are doubtful; see the notes after them.", "structure": {"cell": {"a": 5.381, "c": 7.329}, "sites": [["Li", "2a", 0, 0, 0], ["Sr", "4d", 0, 0.5, 0.25], ["Co", "2b", 0, 0, 0.5], ["N", "4f", 0.2644, 0.2644, 0]], "relaxed_in": "r²SCAN", "starting_structure": "a calculated one from the Materials Project"}, "values": {"curie_temperature_K": 71, "mean_field_temperature_K": 95, "curie_weiss_temperature_K": 95, "model_keeps_the_order": true, "magnon_bandwidth_meV": 40, "spin_wave_stiffness_meV_Å2": 97, "exchange_stiffness_pJ_per_m": 0.73, "mean_spins_with_what_they_induce_μB": {"Co": 2.0}, "chief_couplings": [{"pair": "Co–Co", "distance_Å": 5.28, "neighbours": 8, "J_meV": 2.51}, {"pair": "Co–Co", "distance_Å": 5.38, "neighbours": 4, "J_meV": 1.97}, {"pair": "Co–Co", "distance_Å": 7.61, "neighbours": 2, "J_meV": -1.64}]}, "measured": ["The measured magnetic order is ferromagnetic (quoted by Hirschberger et al., arXiv:2103.00952, 2021).", "A real order can be non-collinear, or repeat over a longer distance than any of the few arrangements that are calculated."], "ground_state": {"method": "r²SCAN", "program": "dft", "energy_above_hull_meV_per_atom": 0, "magnetic_order": "ferromagnetic"}, "notes_on_the_results": {"notes": ["They are fitted to E = −Σ J e·e over pairs of unit vectors, so a positive J favours parallel spins. There are 5 couplings, out to 9.1 Å, which take in those of longer bonds. Of the couplings, 2 are too small to tell from none, and taken as none. The fit has no separate term for one bond within that reach. The fit misses the energies by 0.28 meV per spin, where those energies span 20 meV per spin. So large a misfit could hide weak couplings that matter, so the results are rough.", "All of one atom's couplings add up to: Co +24.7 meV.", "In the model this order is stable against every small turn, so no spiral, canting or other order lies lower.", "The magnons are from linear spin-wave theory without anisotropy. Their stiffness is the geometric mean of three principal values that run from 82 to 130 meV Å².", "The remaining notes are on the crystal's structure and ground state.", "Without a U, the gap in r²SCAN of a compound with moments on an open d shell can be several times too narrow."]}, "run_times": {"this_property": ["r²SCAN single point, 9 runs (24 atoms, spin-polarised): from 11 s (54 k-points) to 19 s (48 k-points) on 16 vCPUs (AMD EPYC), summing to 2.2 min.", "r²SCAN single point, 5 runs (spin-polarised): from 14 s (12 atoms, 96 k-points) to 45 s (24 atoms, 50 k-points) on 4 vCPUs (AMD EPYC), summing to 2.3 min.", "UppASD, classical Heisenberg Monte Carlo temperature scan with the model's ground state and spin waves (2 spins and 14 couplings per cell, supercells of some thousands of spins): 30 s on 16 vCPUs (AMD EPYC).", "Together these used 53 vCPU-minutes."]}}